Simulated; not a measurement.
{"material": "amorphous C₅₇Si₂₇H₁₆ at 2.452 g/cm³", "nominal_atomic_percent": {"C": 57.0, "H": 16.0, "Si": 27.0}, "how_its_cells_were_made": "Learned potentials (NEPs) cooled 6 melts of about 112 atoms (starting temperature 3800 to 4000 K) at 8.3 to 33 K/ps, at the stated density. Of several coolings of each, the amorphous one of lowest energy was annealed by the learned potential PET-MAD. The amorphous ones were 4 from NEP89 and 2 from the NEP fitted to PBEsol. VASP, in r²SCAN+rVV10 without spin, then relaxed each glass's atoms at 0 K. Springs hindered gas molecules from forming while it was hot. The density is an input. So fast a quench leaves far more dangling bonds than a real film has, and the composition may really crystallise or unmix.", "cell": "Number 4 of 6. One cell's values scatter about the glass's.", "atoms_in_the_cell": {"C": 64, "H": 18, "Si": 30}, "structure": {"method": "A learned potential's quench, last relaxed in r²SCAN+rVV10 by our DFT code.", "cubic_cell_side_angstrom": 10.334, "positions_angstrom": {"C": [[1.76, 4.67, 8.2], [8.1, 8.27, 0.02], [8.71, 5.13, 6.13], [1.1, 7.47, 6.91], [7.4, 1.2, 7.28], [8.72, 1.7, 4.46], [7.32, 9.5, 4.9], [4.36, 7.86, 0.21], [6.95, 4.32, 0.49], [6.64, 5.77, 7.18], [7.98, 7.43, 2.45], [5.87, 6.93, 7.72], [6.72, 7.92, 8.42], [7.93, 6.23, 6.56], [5.98, 1.76, 3.46], [4.46, 4.66, 6.34], [8.25, 4.23, 8.31], [3.8, 5.67, 7.29], [8.26, 3.68, 0.35], [1.85, 10.21, 8.21], [4.35, 2.8, 8.18], [4.96, 2.64, 3.47], [7.39, 0.95, 8.57], [7.52, 0.79, 9.87], [4.49, 3.13, 6.73], [10.1, 2.16, 7.89], [1.74, 1.26, 2.72], [3.5, 3.28, 10.29], [5.84, 5.09, 5.95], [3.44, 7.67, 1.35], [9.8, 3.04, 6.82], [3.76, 8.06, 8.11], [8.93, 4.13, 7.09], [8.93, 4.82, 4.74], [8.79, 3.56, 9.38], [6.56, 4.47, 1.83], [7.6, 4.66, 4.1], [5.71, 7.7, 0.43], [3.74, 8.49, 9.4], [10.01, 7.92, 4.15], [5.46, 9.38, 2.63], [3.01, 0.65, 2.07], [6.37, 4.9, 9.65], [0.18, 5.93, 9.57], [6.75, 8.05, 9.85], [4.54, 6.9, 7.68], [2.56, 9.66, 5.43], [7.02, 4.92, 8.43], [10.25, 5.51, 2.22], [9.97, 10.05, 6.22], [4.41, 1.63, 8.85], [0.75, 0.3, 3.35], [1.04, 4.88, 9.46], [2.84, 0.87, 0.54], [3.91, 1.82, 10.27], [8.46, 7.5, 6.73], [2.72, 8.72, 4.21], [7.89, 8.3, 7.78], [6.28, 4.87, 4.65], [8.66, 7.69, 1.15], [9.67, 2.5, 9.18], [3.23, 5.04, 8.56], [3.81, 3.79, 9.07], [7.67, 4.18, 2.74]], "H": [[1.72, 3.63, 7.85], [5.46, 5.46, 9.77], [5.37, 2.68, 6.27], [3.88, 1.25, 2.35], [4.8, 1.7, 0.58], [3.2, 5.81, 9.34], [6.76, 0.28, 0.12], [5.69, 10.03, 1.77], [4.05, 2.33, 3.98], [4.9, 0.09, 5.21], [3.64, 2.63, 6.23], [5.54, 6.76, 3.14], [3.41, 0.01, 5.54], [2.48, 0.75, 7.96], [6.98, 2.18, 7.04], [6.86, 8.76, 5.55], [4.81, 0.69, 8.49], [4.79, 7.33, 5.21]], "Si": [[1.04, 0.5, 5.21], [3.48, 7.05, 4.54], [9.36, 3.87, 1.87], [1.07, 1.79, 1.03], [5.88, 0.03, 4.12], [1.91, 5.81, 6.69], [1.62, 8.17, 1.08], [2.39, 8.84, 7.09], [9.3, 0.61, 2.91], [10.23, 6.72, 0.86], [1.86, 3.88, 0.54], [8.31, 0.46, 5.8], [10.01, 8.21, 5.94], [0.07, 7.29, 8.41], [7.67, 2.29, 3.09], [1.72, 2.8, 4.05], [1.61, 4.83, 2.59], [2.9, 4.7, 5.0], [2.41, 9.73, 9.87], [9.1, 9.07, 8.98], [1.08, 8.79, 3.27], [3.5, 6.14, 2.5], [9.0, 1.68, 0.44], [0.11, 0.34, 7.88], [9.28, 6.33, 3.51], [8.47, 8.88, 3.57], [5.16, 4.49, 3.05], [6.18, 7.7, 2.22], [9.93, 3.04, 4.95], [3.63, 9.22, 2.61]]}}, "density": {"method": "It's an input.", "g_per_cm3": 2.45}, "pressure": {"method": "The static pressure at that density, in r²SCAN+rVV10 by our DFT code.", "known_error": "It was within 1.5 GPa of VASP's in 19 films. It depends on the quench, and isn't a prediction of a deposited film's stress.", "gpa": 5.4}, "thermal_conductivity": {"method": "Calculated by the harmonic theory of Allen and Feldman, in r²SCAN+rVV10 without spin, by our plane-wave PAW DFT code. That relaxed the cell's atoms again at its volume, to 0.003 eV/Å, and found its force constants by perturbation theory, at 500 eV and the k-point (¼, ¼, ¼). They were interpolated to 4×4×4 wavevectors. The long-ranged forces of the Born charges are left out in this cell, where the filled and empty levels at that k-point, which may be a defect's, lie within 0.5 eV, and the levels there are smeared by 0.05 eV. A mode's diffusivity sums its couplings to the others by the heat flux, and we gave that sum's delta function a Gaussian's standard deviation of 2 meV, which is four spacings of the lower half of the modes. The modes have Bose–Einstein statistics, and the structure is frozen at every temperature. Anharmonicity, the long free paths of sound waves, any electrons' heat and a film's interfaces are left out.", "known_error": "It failed its check, and can read far too low. For 17 films of silicon nitride, silicon and carbon at room temperature, it gave a median 0.7 of the measured value, and 0.4 to 1.0 for eight in ten. It told them apart no better than one constant does. Hydrogenated silicon came out at a third of the measured value, and a bulk diamond-like carbon at under a tenth. Three carbon films read 0.8 to 1.5 at room temperature, and 0.4 to 0.9 at 100 K.", "cautions": ["Some of these results are doubtful; see the notes after them."], "at_300_k_w_per_m_k": 0.927, "along_x_y_and_z_at_300_k_w_per_m_k": [0.857, 0.815, 1.11], "by_temperature_w_per_m_k": {"100 K": 0.397, "150 K": 0.596, "200 K": 0.743, "250 K": 0.85, "300 K": 0.927, "400 K": 1.03, "500 K": 1.09, "600 K": 1.12}, "notes_on_the_results": {"cautions": ["In this cell, some interpolated modes away from Γ are imaginary, and are left out.", "In this cell, halving or doubling the Gaussian changes the value at 100 K by 16%."]}}, "run_times": ["r²SCAN+rVV10 relaxation, perturbation theory and Allen–Feldman sums in our DFT code (112 atoms): 558 s on 16 vCPUs (AMD EPYC)."]}